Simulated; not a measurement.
{"formula": "BaSm2PtO5", "space_group": "P4/mbm", "property": "point defect", "of": {"defect": "Pt vacancy"}, "method": {"name": "r²SCAN supercell at one k-point, searched from several starting structures in PBEsol, corrected for its size, and set against HSE06's band edges", "program": "VASP 6.6.1, with our DFT code for the band edges and the permittivity, and pydefect 0.10.1 for the correction"}, "notes": ["Charges from +2 to −2 were calculated, in a supercell of 72 atoms whose images lie 11.1 Å apart. There, at one mean-value k-point, away from Γ, VASP relaxed 21 defect structures with PBEsol, and then, with r²SCAN, the best at each charge that the defect held. A relaxation stops, often at its first step in the second functional, once it is predicted to gain under 4 meV more in the first or 8 meV in the second, and that gain is counted. One that runs out of steps may have up to 50 meV left. The size correction (after Kumagai and Oba) uses a static permittivity of 23 to 24 by axis.", "At a charge of 0 or above, the vacancy's holes can bond the anions around it in many ways. So further starting structures brought those anions together, or moved one towards the empty site. The most promising new structures, if any, were also relaxed in r²SCAN, and count where it finds them clearly lower. A still lower one isn't ruled out.", "The remaining notes are on the crystal's structure and ground state.", "Sm is calculated as trivalent, with its 4f electrons held in the core, so their moment and levels are left out. Its PAW file is pslibrary's, regenerated with an added f projector that was set by agreement with VASP.", "Sm's empty 4f level may really lie below the conduction band, and narrow the gap.", "The gap in r²SCAN is usually too narrow, unless a real 4f level lies inside it.", "With spin–orbit coupling a gap in r²SCAN is usually too narrow, so it needn't be nearer the real one than the gap without.", "The ground state's values with spin–orbit coupling are our DFT code's without it, plus the changes that VASP finds in r²SCAN, since our DFT code can't add it with our PAW files that hold 4f electrons in the core."], "caution": "Some of these results are doubtful; see the notes after them.", "structure": {"cell": {"a": 6.683, "c": 5.915}, "sites": [["Ba", "2a", 0, 0, 0], ["Sm", "4h", 0.1734, 0.6734, 0.5], ["Pt", "2d", 0, 0.5, 0], ["O", "2b", 0, 0, 0.5], ["O", "8k", 0.3603, 0.8603, 0.256]], "relaxed_in": "r²SCAN", "starting_structure": "a measured one from the Crystallography Open Database"}, "values": {"host_band_gap_eV": 3.9, "stable_charges": [2, 0, -2], "further_charges_may_be_stable": true, "transition_levels": [{"charges": "+2/0", "above_valence_band_eV": 0.23, "below_conduction_band_eV": 3.67}, {"charges": "0/-2", "above_valence_band_eV": 0.47, "below_conduction_band_eV": 3.43}], "formation_energy_with_fermi_level_at_valence_band_top_eV": {"+2": 2.51, "0": 2.96, "-2": 3.9}, "formation_energy_with_fermi_level_in_mid_gap_eV": 0.0, "growth_for_these_energies": {"favours_the_defect": "most", "chemical_potentials_from_elements_at_0_K_eV": {"Pt": -0.66}, "in_equilibrium_with": ["solid Sm₂O₃ from the Materials Project", "solid Ba₅Pt₂O₉ from the Materials Project", "solid Ba₂SmPtO₆ (structure by analogy)"]}, "opposite_growth": {"chemical_potentials_from_elements_at_0_K_eV": {"Pt": 0.0}, "in_equilibrium_with": ["elemental Pt"], "adds_to_formation_energy_eV": 0.66}}, "ground_state": {"method": "r²SCAN", "program": "our DFT code", "energy_above_hull_meV_per_atom": 0, "magnetic_order_without_4f_moments": "none"}, "notes_on_the_results": {"notes": ["Aligned by the mean electrostatic potential, HSE06's valence-band top lies 0.82 eV below r²SCAN's, and its conduction-band bottom 0.17 eV above r²SCAN's, whose gap is 2.91 eV with the supercell's settings. These values leave out spin–orbit coupling, which narrows the ground state's gap by 0.14 eV. The 4f electrons of Sm are held in the core, so any band edge, level or trapping that they would bring is left out. Unless it is said below, a deep level stays put while those edges move, so its depth changes by that edge's shift.", "The level (+2/0) is where those two charges cross, but the charge +1 may be stable between them, since its electron might trap itself in so polar a crystal, and no distortion that would trap it was calculated. The charge of 0 may not be stable at all, since the state at a charge of +1 may lie lower. The level (0/−2) takes more than one electron at once, but there the charge −1 lies 0.02 eV higher with its hole self-trapped (and its self-interaction taken out), so near that a negative U isn't shown.", "At a charge of −2, its 4 nearest O (at first 2.01 Å away) move about 0.1 Å outwards. At a charge of 0, its 4 nearest O (at first 2.01 Å away) move by up to 0.1 Å outwards and 0.3 Å inwards, and two O have formed a bond of 1.53 Å. At a charge of +2, its 4 nearest O (at first 2.01 Å away) move about 0.35 Å inwards, and 4 atoms have between them formed 2 O–O bonds of 1.54 Å.", "The following capture's numbers are only for information, and aren't settled, since one of its two states is never stable. At a charge of −1 the defect can capture an electron from the conduction-band bottom, which frees 3.44 eV. The atoms then move, by 2.6 amu^½ Å in mass-weighted distance, and give 0.91 eV to phonons, so the emission peaks at 2.54 eV. Of that relaxation, 0.29 eV is the correction for the cell's size, mostly for the ions' polarisation beyond it. The motion and its forces are only those within the cell. By the forces that set off that motion, the phonons' mean energy is 55 meV, and so the Huang–Rhys factor is 17. That makes the band 0.53 eV wide at half its height in the cold, and 0.59 eV at 300 K. The two states' parabolas cross 1.8 eV up, which is the classical barrier to capture without light. Any error in HSE06's gap passes into these energies. This capture is at the level (−1/−2), 0.45 eV above the valence-band top and 3.44 eV below the conduction-band bottom. That isn't among the levels above, since the state at a charge of −1 misses being stable by 0.02 eV where it comes nearest. In that state the hole traps itself. It is shared by two O, which close from 2.73 to 2.39 Å and hold 38% of its orbital each.", "These further numbers aren't settled. With a calculated band mass of 0.7 free-electron masses, a hydrogen-like model would bind the electron at a charge of +1 by roughly 0.07 eV.", "With the Fermi level at the valence-band top, the formation energy is 3.45 eV at a charge of −1. By these runs that charge is never stable.", "O₂ is taken as no richer than at 1000 K and 1 bar, and all else is at 0 K. With the Fermi level less than 1.95 eV below the conduction-band bottom its energy is below zero, so it would form until it had pushed the Fermi level back.", "The level (+2/0) lies inside r²SCAN's own valence band, and would leave the gap if it moved with that edge to HSE06's. The level (0/−2) lies inside r²SCAN's own valence band, and would leave the gap if it moved with that edge to HSE06's. By this method, the last hole at a charge of +2 is bound hardly more deeply, if at all, than one that traps itself in the perfect crystal, which gains 0.41 eV with its self-interaction avoided. So it may belong or pass to the host, and that charge may not be stable. In such a compound of Pt, HSE06's gap may be too wide as well as too narrow, and the levels' depths err with it. The edges' error also passes into the formation energies of charged states, and of those with a shallow or localised carrier.", "The remaining notes are on the crystal's structure and ground state.", "The ground state's band edges weren't searched for again with spin–orbit coupling, so its gap with that may be too wide."], "on_the_method": {"known_error": "This sort of defect wasn't checked systematically, but donors' levels deeper than 0.1 eV were 0.4 eV from measured ones on average, and anion vacancies' 0.6 eV; formation energies were 0.5 eV off for Schottky and Frenkel pairs, nearly all in halides, and a like calculation of neutral oxygen vacancies was 0.8 eV off."}}, "run_times": {"this_property": ["Our DFT code, r²SCAN single point (18 atoms, 36 k-points): 8 s on 4 vCPUs (AMD EPYC).", "Our DFT code, HSE06 single point with band energies (18 atoms, 36 k-points, bands at 3 k-points): 2.1 min on 16 vCPUs (AMD EPYC).", "Our DFT code, r²SCAN single point with band energies (18 atoms, 5×5×5 k-mesh, bands at 4 k-points): 15 s on 4 vCPUs (AMD EPYC).", "Our DFT code, r²SCAN DFPT Γ-point phonons, permittivity and Born charges with their ground state (18 atoms, 36 k-points, 128-point k-mesh for the field's response in a reduced basis): 4.1 min on 16 vCPUs (AMD EPYC).", "pydefect, finite-size charge corrections, 21 runs: 2 to 4 s each on 4 vCPUs, summing to 51 s.", "Its runs, timed or not, include those on the perfect crystal, and any on an element, but not those behind its hull of competing phases."]}}